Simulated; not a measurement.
{"material": "amorphous SiO₂/largely crystalline HfO₂ with an oxide layer of 75% Pr and 25% Zr", "family": "dipole layers between amorphous silica and largely crystalline hafnia", "design": {"dopant": "Zr", "codopant": "Pr", "share": 75}, "added_cations_1e14_per_cm2": {"Pr": 5.44, "Zr": 1.81}, "method": "Learned potentials made this structure. NEP89 quenched the two films, and PET-MAD relaxed them, and then, with every mass set to 25 u, melted the middle of the stack at 5000 K, held it at 3200 K for 4.5 ps, cooled it to 1400 K in 9 ps and then to 100 K, and relaxed it. r²SCAN in our DFT code at 500 eV (PAW, Γ point, dipole correction) then relaxed it for up to 12 steps, towards 0.12 eV/Å. Atoms tagged 0 stayed where the potentials put them, and those tagged 2 moved as one body. The undoped stacks' and crystalline oxides' values were calculated beforehand in our DFT code, with the same PAW files. A threshold shift is the vacuum step of a blank, which is the same stack with a layer of HfO₂, less this stack's. The learned potential is poor for open 4f shells, so it melted La in place of Pr, and only the DFT relaxation tells the two apart. There Pr is trivalent, with its 4f electrons held in the core, so their levels are left out of the gap.", "check_against_measurements": "This method missed its check: for six elements, differences between mean shifts were 0.32 V off, where 0.25 was allowed and predicting no change gives 0.44. That supports a large change's direction, and not its size. The other quantities are unchecked. No measured shift was compared for Pr. No measured shift was compared for Zr.", "limits": "There is no silicon channel, gate metal or fixed charge, and the layer was put at the interface by hand. The potentials have no explicit long-range electrostatics. PET-MAD's energies favour large dipoles more than r²SCAN's do, so it probably exaggerates differences between layers. The slab's free faces can set its gap. The melt's height is fixed by an assumed volume for each oxide, which the added thickness mostly repeats.", "note": "This is one small glass. Its step scatters from glass to glass by 0.6 to 1.2 V, depending on the layer, so only the mean of many is a prediction. A state's shares are as our DFT code divides it among the atoms, and another division would give other shares.", "caution": "Some of these results are doubtful; see the notes after them.", "zero_of_the_shifts": "The blank only adds HfO₂ to HfO₂, which should shift nothing, yet its vacuum step lies 0.26 ± 0.05 V from that of the stack with no layer, for an unknown cause. So the zero of these shifts is unsure by about that much, and those from the blank were mostly more negative than the measured ones.", "threshold_shift_of_all_cells_V": {"mean": -0.411, "standard_error": 0.062, "cells": 128, "mean_from_the_stack_with_no_layer": -0.146}, "r2SCAN": {"vacuum_step_hafnia_less_silica_eV": -2.042, "slab_gap_eV": 3.313, "highest_filled_state_shares": {"O": 0.95, "Si": 0.04, "Hf": 0.0, "Pr": 0.01, "Zr": 0.0}, "lowest_empty_state_shares": {"O": 0.4, "Si": 0.0, "Hf": 0.6, "Pr": 0.0, "Zr": 0.0}, "threshold_shift_V": 0.415, "largest_force_left_eV_per_angstrom": 0.183, "dopants": {"Pr": {"effective_coordination_number": 4.93, "oxygen_bond_angstrom": 2.404, "share_of_its_oxygens_on_Si": 0.62, "share_of_its_oxygens_on_Hf": 0.29}, "Zr": {"effective_coordination_number": 4.96, "oxygen_bond_angstrom": 2.047, "share_of_its_oxygens_on_Si": 0.5, "share_of_its_oxygens_on_Hf": 0.3}}, "Si_O_Si_bridges": 40, "oxygens_on_one_Si": 16, "O_O_bonds": 0}, "structure_from_the_learned_potentials": {"cell_angstrom": [10.5, 10.5, 30.0], "elements": "O O O Si O Si Si Si O O O O O O Si O Si Si O O O O O O Si O Si O O Si Si Si O Si O O O Si Si O O O O O O O O Si O O O Si O Si O O O O O O Si O Si O Si O Si O Si O Si O O O O O O O Hf O O O O O O Hf Hf Hf O Hf O Hf O O Hf O O O O O O O O O O Hf O O Hf O O O O Hf O Hf Hf O O O O Hf O Hf O O Hf O O O Hf Hf O O Hf Hf Hf Hf O Hf Hf O O Hf Pr O Pr O O O Pr O O O Pr O Pr Pr Zr O O Zr O O O", "tags": "101000111111111001111000110001010101111100111011101011100000001001110000112112112122122211111222121211211222112211112222212112211111212222212221111111111111111111111", "positions_angstrom": [[7.369, 6.345, 10.69], [4.009, 0.845, 6.045], [0.484, 0.391, 11.547], [4.506, 9.771, 6.16], [3.148, 3.468, 6.512], [2.521, 4.906, 7.108], [3.436, 4.73, 10.023], [8.793, 3.004, 9.542], [7.598, 8.683, 12.054], [3.264, 6.625, 13.499], [8.42, 0.368, 10.865], [2.468, 9.974, 12.718], [2.588, 5.597, 11.112], [9.721, 6.401, 14.953], [7.066, 10.142, 11.37], [4.399, 2.02, 8.405], [7.486, 9.611, 6.351], [3.835, 1.857, 9.985], [4.96, 1.985, 11.084], [2.893, 0.516, 10.282], [5.18, 2.491, 14.446], [7.993, 0.663, 6.21], [10.472, 0.589, 6.594], [8.596, 8.468, 5.937], [8.374, 7.406, 11.367], [9.034, 6.677, 12.636], [9.773, 7.464, 6.493], [3.448, 8.718, 5.448], [9.188, 4.302, 8.622], [1.705, 10.374, 14.162], [3.411, 1.947, 7.107], [9.756, 5.518, 13.581], [0.634, 7.739, 5.603], [9.625, 1.258, 11.556], [2.069, 1.305, 7.765], [5.146, 7.248, 11.729], [0.792, 5.498, 13.048], [9.822, 9.362, 17.649], [2.369, 5.385, 12.722], [7.453, 3.246, 10.353], [2.666, 6.396, 6.4], [0.243, 10.16, 8.99], [9.462, 8.063, 10.414], [2.921, 3.216, 10.153], [3.012, 4.07, 13.316], [9.349, 5.873, 6.42], [6.053, 9.766, 10.14], [1.855, 10.136, 11.179], [1.467, 8.673, 10.449], [8.902, 1.745, 8.488], [6.434, 0.446, 12.59], [9.834, 4.478, 7.133], [5.034, 5.054, 10.366], [4.952, 6.838, 13.282], [9.924, 2.586, 10.662], [1.863, 9.152, 7.289], [10.144, 7.732, 8.069], [6.03, 9.548, 5.578], [9.42, 3.087, 6.328], [0.948, 4.583, 7.282], [9.185, 1.55, 6.888], [3.348, 5.159, 8.466], [5.774, 6.506, 10.425], [7.209, 9.273, 7.914], [2.166, 7.961, 6.174], [5.82, 5.615, 13.847], [0.12, 8.591, 9.432], [8.952, 4.175, 13.84], [1.078, 0.036, 7.65], [4.611, 9.432, 7.757], [5.838, 8.989, 8.712], [5.655, 7.423, 9.1], [8.344, 4.45, 20.454], [5.846, 9.473, 19.032], [1.675, 4.27, 24.499], [5.818, 0.854, 20.822], [5.02, 0.318, 17.051], [4.114, 0.761, 24.549], [9.832, 1.04, 19.154], [5.818, 4.264, 20.839], [1.71, 2.523, 22.542], [0.611, 2.589, 18.899], [1.674, 0.77, 24.496], [6.927, 7.764, 24.5], [8.971, 5.031, 17.43], [5.552, 4.264, 23.026], [0.303, 4.266, 23.024], [8.22, 6.013, 24.124], [3.082, 4.171, 20.606], [7.158, 2.534, 20.414], [9.967, 0.429, 17.116], [1.791, 5.853, 20.394], [6.126, 6.034, 18.787], [4.117, 4.263, 24.55], [5.551, 0.762, 23.027], [9.364, 0.766, 24.552], [7.232, 10.221, 15.414], [1.712, 9.514, 22.542], [0.2, 9.564, 19.031], [9.367, 4.265, 24.549], [2.668, 9.533, 15.214], [0.978, 7.686, 20.913], [9.683, 2.517, 22.734], [3.449, 6.097, 19.206], [5.883, 2.563, 18.884], [8.218, 9.512, 24.125], [9.688, 9.518, 22.736], [4.435, 2.512, 22.736], [7.294, 9.451, 20.45], [0.683, 5.687, 18.696], [6.962, 6.015, 22.54], [9.686, 6.015, 22.73], [3.091, 8.804, 19.285], [4.573, 4.272, 19.038], [5.685, 7.7, 20.898], [9.774, 4.194, 19.083], [8.217, 2.514, 24.126], [4.436, 9.512, 22.734], [6.963, 9.509, 22.543], [6.926, 4.267, 24.496], [1.676, 7.763, 24.493], [4.667, 0.926, 18.962], [1.712, 6.011, 22.537], [6.543, 9.307, 17.006], [0.564, 0.847, 20.862], [4.437, 6.012, 22.733], [0.3, 0.768, 23.026], [8.356, 0.68, 20.526], [4.801, 7.958, 17.044], [0.52, 4.27, 20.876], [1.692, 9.534, 20.424], [2.051, 2.48, 20.359], [9.368, 7.763, 24.546], [8.279, 7.736, 20.438], [0.303, 7.764, 23.021], [5.555, 7.762, 23.026], [2.967, 6.012, 24.122], [2.966, 2.514, 24.125], [4.116, 7.762, 24.55], [7.179, 6.097, 20.5], [2.968, 9.511, 24.124], [6.96, 2.513, 22.544], [6.923, 0.763, 24.496], [4.656, 7.664, 19.078], [6.402, 3.12, 12.332], [0.776, 4.032, 15.944], [3.278, 3.464, 15.467], [2.224, 6.402, 16.164], [7.342, 7.647, 16.178], [0.169, 9.946, 14.308], [10.069, 2.172, 15.034], [9.181, 1.591, 13.06], [8.541, 2.538, 18.816], [4.777, 4.54, 17.018], [5.061, 0.333, 14.402], [1.865, 1.441, 14.594], [6.842, 5.474, 16.265], [8.788, 8.654, 14.517], [3.433, 7.774, 15.551], [3.055, 0.691, 20.296], [3.386, 2.573, 18.646], [0.314, 5.873, 16.607], [8.257, 9.49, 18.258], [5.051, 8.138, 14.264], [10.183, 8.131, 16.747]]}, "structure_after_r2SCAN": {"cell_angstrom": [10.5, 10.5, 30.0], "elements": "O O O Si O Si Si Si O O O O O O Si O Si Si O O O O O O Si O Si O O Si Si Si O Si O O O Si Si O O O O O O O O Si O O O Si O Si O O O O O O Si O Si O Si O Si O Si O Si O O O O O O O Hf O O O O O O Hf Hf Hf O Hf O Hf O O Hf O O O O O O O O O O Hf O O Hf O O O O Hf O Hf Hf O O O O Hf O Hf O O Hf O O O Hf Hf O O Hf Hf Hf Hf O Hf Hf O O Hf Pr O Pr O O O Pr O O O Pr O Pr Pr Zr O O Zr O O O", "tags": "101000111111111001111000110001010101111100111011101011100000001001110000112112112122122211111222121211211222112211112222212112211111212222212221111111111111111111111", "positions_angstrom": [[7.393, 6.298, 10.562], [4.009, 0.845, 6.045], [0.631, 0.349, 11.538], [4.506, 9.771, 6.16], [3.148, 3.468, 6.512], [2.521, 4.906, 7.108], [3.458, 4.647, 9.982], [8.851, 2.989, 9.55], [7.642, 8.598, 12.011], [3.166, 6.379, 13.395], [8.562, 0.272, 10.849], [2.6, 9.756, 12.633], [2.578, 5.507, 11.04], [9.896, 6.069, 14.734], [7.176, 10.096, 11.338], [4.399, 2.02, 8.405], [7.486, 9.611, 6.351], [3.872, 1.81, 9.978], [4.979, 1.938, 11.078], [2.985, 0.425, 10.229], [5.263, 2.26, 14.472], [7.993, 0.663, 6.21], [10.472, 0.589, 6.594], [8.596, 8.468, 5.937], [8.388, 7.337, 11.263], [9.04, 6.552, 12.516], [9.773, 7.464, 6.493], [3.448, 8.718, 5.448], [9.188, 4.302, 8.622], [1.846, 10.064, 14.081], [3.411, 1.947, 7.107], [9.641, 5.244, 13.365], [0.634, 7.739, 5.603], [9.759, 1.208, 11.5], [2.069, 1.305, 7.765], [5.146, 7.109, 11.672], [0.646, 5.045, 12.764], [9.958, 8.865, 17.427], [2.272, 5.12, 12.591], [7.564, 3.215, 10.431], [2.666, 6.396, 6.4], [0.243, 10.16, 8.99], [9.535, 8.024, 10.416], [2.918, 3.144, 10.125], [2.957, 3.822, 13.16], [9.349, 5.873, 6.42], [6.114, 9.753, 10.14], [1.958, 10.044, 11.116], [1.532, 8.615, 10.357], [8.902, 1.745, 8.488], [6.57, 0.419, 12.554], [9.834, 4.478, 7.133], [5.062, 4.965, 10.286], [4.858, 6.584, 13.164], [10.043, 2.526, 10.592], [1.863, 9.152, 7.289], [10.144, 7.732, 8.069], [6.03, 9.548, 5.578], [9.42, 3.087, 6.328], [0.948, 4.583, 7.282], [9.185, 1.55, 6.888], [3.348, 5.159, 8.466], [5.786, 6.42, 10.347], [7.209, 9.273, 7.914], [2.166, 7.961, 6.174], [5.688, 5.31, 13.681], [0.155, 8.58, 9.403], [8.51, 4.164, 13.702], [1.078, 0.036, 7.65], [4.611, 9.432, 7.757], [5.838, 8.989, 8.712], [5.655, 7.423, 9.1], [8.522, 3.93, 20.184], [5.999, 8.963, 18.77], [1.884, 3.739, 24.225], [5.987, 0.331, 20.553], [5.115, -0.223, 16.794], [4.322, 0.23, 24.275], [9.995, 0.535, 18.933], [6.004, 3.735, 20.579], [1.919, 1.992, 22.268], [0.765, 2.07, 18.605], [1.882, 0.238, 24.221], [7.135, 7.233, 24.226], [9.053, 4.579, 17.209], [5.76, 3.733, 22.752], [0.512, 3.735, 22.749], [8.428, 5.482, 23.849], [3.244, 3.648, 20.343], [7.312, 2.014, 20.132], [10.089, -0.068, 16.895], [1.942, 5.329, 20.123], [6.282, 5.53, 18.544], [4.325, 3.732, 24.276], [5.76, 0.231, 22.753], [9.573, 0.234, 24.277], [7.352, 9.8, 15.214], [1.921, 8.983, 22.267], [0.354, 9.06, 18.787], [9.576, 3.734, 24.275], [2.692, 9.152, 15.148], [1.159, 7.168, 20.648], [9.891, 1.986, 22.459], [3.612, 5.602, 19.011], [6.038, 2.034, 18.607], [8.426, 8.981, 23.851], [9.896, 8.987, 22.462], [4.643, 1.981, 22.462], [7.465, 8.917, 20.166], [0.817, 5.188, 18.451], [7.17, 5.484, 22.266], [9.894, 5.484, 22.456], [3.257, 8.306, 18.998], [4.737, 3.76, 18.785], [5.893, 7.196, 20.641], [9.92, 3.683, 18.791], [8.425, 1.983, 23.852], [4.645, 8.98, 22.459], [7.171, 8.978, 22.268], [7.135, 3.736, 24.222], [1.884, 7.232, 24.219], [4.808, 0.402, 18.697], [1.921, 5.48, 22.263], [6.666, 8.775, 16.73], [0.741, 0.332, 20.602], [4.645, 5.481, 22.459], [0.509, 0.237, 22.752], [8.518, 0.155, 20.273], [4.945, 7.412, 16.835], [0.693, 3.724, 20.602], [1.867, 9.013, 20.148], [2.212, 1.972, 20.07], [9.576, 7.232, 24.272], [8.471, 7.214, 20.161], [0.512, 7.233, 22.747], [5.763, 7.231, 22.752], [3.176, 5.481, 23.848], [3.175, 1.983, 23.85], [4.325, 7.231, 24.276], [7.372, 5.58, 20.218], [3.176, 8.98, 23.85], [7.168, 1.982, 22.269], [7.132, 0.232, 24.222], [4.83, 7.142, 18.836], [6.445, 3.005, 12.385], [0.785, 3.572, 15.774], [3.281, 3.217, 15.298], [2.349, 5.848, 15.98], [7.479, 7.178, 15.872], [0.272, 9.748, 14.166], [10.238, 1.597, 15.032], [9.33, 1.577, 13.003], [8.697, 2.014, 18.553], [4.885, 4.118, 16.819], [5.166, 0.071, 14.317], [2.06, 1.102, 14.587], [6.93, 4.982, 15.913], [8.954, 8.289, 14.333], [3.443, 7.38, 15.467], [3.213, 0.175, 20.03], [3.537, 2.063, 18.384], [0.392, 5.431, 16.381], [8.395, 8.943, 17.995], [5.006, 7.84, 14.191], [10.375, 7.683, 16.496]]}, "notes_on_the_results": {"known_limit": "Where our DFT code holds a lanthanide's 4f shell in the core, it uses pslibrary's PAW files with an added f projector. That projector was set by agreement with VASP, so a repeat in VASP isn't wholly independent. "}, "run_times": ["melt and quench of 2 cells with the learned potential PET-MAD, 64 runs (165 atoms): 2,134 to 5,197 s each on 4 vCPUs (AMD EPYC, Intel Xeon).", "r²SCAN relaxation in our DFT code, 128 runs (165 atoms): 143 to 984 s each on 16 vCPUs (AMD EPYC, Intel Xeon).", "HSE06 single point in our DFT code, 4 runs (165 atoms): 661 to 1,002 s each on 16 vCPUs (AMD EPYC, Intel Xeon)."]}